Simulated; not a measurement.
{"material": "amorphous Zr₇₁Ta₂₉ oxide", "nominal_atomic_percent": {"O": 68.2, "Ta": 9.22, "Zr": 22.58}, "how_its_cells_were_made": "The learned potential PET-MAD-S 1.6 cooled 6 melts of about 101 atoms (starting temperature 4200 to 4500 K) at 92 to 98 K/ps, with its pressure corrected to DFT's, to 45% of their starting temperature, and then to 300 K in a few ps. VASP, in r²SCAN+rVV10 without spin, then relaxed each glass's atoms and volume at 0 K. Springs kept the hot anions from pairing. So fast a quench leaves more disorder than a real glass has, and the composition may really crystallise or unmix.", "cell": "Number 3 of 6. One cell's values scatter about the glass's.", "atoms_in_the_cell": {"O": 69, "Ta": 10, "Zr": 22}, "structure": {"method": "A learned potential's quench, last relaxed in r²SCAN+rVV10 by our DFT code.", "cubic_cell_side_angstrom": 10.97, "positions_angstrom": {"O": [[1.11, 4.71, 9.51], [7.69, 2.28, 6.95], [0.12, 1.3, 5.01], [9.91, 10.71, 2.4], [4.11, 5.23, 6.02], [2.71, 8.07, 3.22], [7.56, 1.77, 1.21], [9.38, 3.52, 5.03], [3.35, 6.1, 0.84], [7.81, 3.51, 2.91], [3.54, 2.85, 8.88], [6.76, 7.28, 6.66], [5.16, 8.64, 9.75], [9.54, 2.07, 10.47], [6.54, 9.99, 1.27], [7.04, 0.85, 9.3], [4.9, 9.88, 5.77], [8.67, 10.07, 6.18], [4.88, 5.25, 3.49], [0.52, 7.51, 1.67], [3.74, 6.06, 9.17], [1.03, 0.95, 10.04], [1.1, 5.04, 6.78], [5.01, 7.77, 4.07], [10.48, 8.7, 3.63], [5.13, 0.84, 7.56], [1.48, 3.52, 4.44], [5.16, 7.63, 1.48], [3.34, 2.86, 2.75], [3.49, 10.66, 9.37], [8.38, 4.18, 10.48], [10.54, 5.71, 4.16], [1.34, 7.11, 8.46], [6.36, 3.38, 8.87], [0.21, 9.75, 0.32], [7.2, 4.7, 5.25], [3.85, 7.88, 7.0], [8.48, 1.15, 3.74], [6.57, 9.67, 7.94], [10.37, 6.65, 10.24], [2.51, 8.29, 10.64], [0.69, 9.8, 8.9], [7.42, 6.78, 3.79], [2.73, 10.94, 1.09], [5.39, 2.77, 4.69], [3.2, 1.94, 5.63], [10.04, 7.54, 7.15], [8.77, 9.86, 8.76], [8.91, 5.25, 1.62], [2.34, 5.52, 3.28], [4.92, 0.71, 2.83], [9.98, 3.83, 7.83], [9.4, 1.1, 8.06], [0.86, 5.07, 1.14], [1.21, 1.98, 7.32], [10.47, 2.86, 2.0], [7.77, 9.73, 3.52], [4.95, 1.65, 0.03], [2.32, 2.68, 0.55], [8.54, 6.03, 8.59], [8.52, 7.88, 1.45], [6.74, 0.65, 5.51], [0.35, 10.05, 5.79], [8.75, 10.41, 0.32], [2.51, 10.09, 6.93], [1.69, 7.58, 5.65], [7.71, 8.0, 9.9], [2.78, 10.74, 4.47], [6.23, 6.0, 10.66]], "Ta": [[2.04, 10.11, 10.42], [8.84, 3.27, 1.19], [1.69, 0.66, 5.95], [3.88, 6.62, 2.66], [3.8, 1.45, 1.47], [7.66, 0.29, 7.28], [5.22, 1.99, 9.08], [7.98, 0.17, 2.05], [10.16, 8.87, 1.66], [4.69, 6.96, 10.54]], "Zr": [[6.73, 8.3, 2.7], [1.35, 6.45, 10.81], [0.12, 3.37, 5.95], [1.7, 2.77, 9.51], [4.5, 9.69, 7.85], [7.46, 2.58, 4.9], [0.72, 8.72, 7.27], [7.03, 9.84, 10.15], [3.33, 8.86, 5.07], [0.86, 7.07, 3.75], [1.37, 3.63, 2.25], [9.76, 10.57, 4.53], [10.08, 0.17, 9.8], [10.58, 5.75, 8.28], [3.58, 3.8, 4.58], [8.35, 6.23, 10.75], [8.67, 5.16, 3.74], [5.93, 6.18, 5.3], [8.46, 2.89, 8.81], [8.15, 7.96, 7.85], [4.78, 0.78, 4.89], [2.82, 6.14, 7.37]]}}, "density": {"method": "The volume that VASP's r²SCAN+rVV10 gave after the learned potential's quench.", "known_error": "It was 4% from the measured density (root mean square) in 45 oxide glasses and dense films.", "g_per_cm3": 6.19}, "thermal_conductivity": {"method": "Calculated by the harmonic theory of Allen and Feldman, in r²SCAN+rVV10 without spin, by our plane-wave PAW DFT code. That relaxed the cell's atoms again at its volume, to 0.003 eV/Å, and found its force constants by perturbation theory, at 500 eV and Γ. They were interpolated to 4×4×4 wavevectors, with the long-ranged forces of the Born charges. A mode's diffusivity sums its couplings to the others by the heat flux, and we gave that sum's delta function a Gaussian's standard deviation of 1.1 meV, which is four spacings of the lower half of the modes. The modes have Bose–Einstein statistics, and the structure is frozen at every temperature. Anharmonicity, the long free paths of sound waves, any electrons' heat and a film's interfaces are left out.", "known_error": "It usually reads low, and it failed its check on films. For about 55 bulk oxide glasses at room temperature, it gave a median 0.8 of the measured value, and 0.65 to 1.1 for eight in ten. About a quarter of those were measured as diffusivities, which we multiplied by our own heat capacities. For 19 oxide and nitride films the median was 0.8 too, but that range was 0.5 to 1.6, and it predicted the changes between one laboratory's films no better than assuming none. In–Zn and In–Ga–Zn oxides read 0.45 to 0.75, and no oxide of Hf or Zr could be checked. Other temperatures are nearly unchecked, and the cold values can be much lower still, as Si₃N₄'s was at 100 K.", "at_300_k_w_per_m_k": 0.844, "along_x_y_and_z_at_300_k_w_per_m_k": [0.867, 0.847, 0.819], "by_temperature_w_per_m_k": {"100 K": 0.399, "150 K": 0.566, "200 K": 0.69, "250 K": 0.78, "300 K": 0.844, "400 K": 0.926, "500 K": 0.972, "600 K": 1.0}}, "dielectric_response": {"method": "Perturbation theory in r²SCAN+rVV10 by our DFT code, on a shifted 2×2×2 mesh, with the ions' part from the harmonic modes at Γ. One soft mode can dominate that part in a cell.", "known_error": "These weren't themselves checked against measurements. In 356 oxide cells both constants were a median 2% above those of a method in VASP, whose static constant erred by about 25% against measured oxides. That one was 1.6 to 1.8 times too high for five of nine films with much La or Zr, and only 0.4 to 0.6 of the four highest measured constants, those of Nb₂O₅, SrTa₂O₆, LaLuO₃ and a bismuth borate.", "electronic_dielectric_constant": 4.48, "static_dielectric_constant": 19.7, "mean_born_charges_e": {"O": -2.5, "Ta": 5.66, "Zr": 5.27}}, "run_times": ["r²SCAN+rVV10 relaxation, perturbation theory with a field and Allen–Feldman sums in our DFT code (101 atoms): 571 s on 16 vCPUs (AMD EPYC)."]}